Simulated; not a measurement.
{"formula": "C12H25NO5", "space_group": "P1", "property": "orbital make-up of the electronic states", "method": {"name": "r²SCAN+rVV10, with Löwdin's projections of the states", "program": "our DFT code", "known_error": "In our tests on 61 crystals, our DFT code and VASP agreed within 0.05 eV on a centre and 1 point on a share nine times in ten, but another choice of orbitals often changes a share by 10 to 60% of itself, and typically moves a centre by 0.1 eV, or by 0.3 for an early metal's d and 0.7 for a metal's p."}, "notes": ["Our DFT code projects the states on free atoms' orbitals, made orthogonal by Löwdin's method, and our own script averages over energy, so counts and shares are approximate.", "A shell's centre is the mean energy of the middle 80% of its filled states, over all its element's atoms, and its marks are the means around their 10% and 90% points. Its count includes its share of the bonds, so a formally empty shell has one too.", "Energies are from the valence-band top, and states are counted down to −12 eV. A shell may have gaps between its marks, so its centre is a mean and needn't be a level. Weight in a distant band can pull a mark far out, and the centre too.", "The shares of the highest filled and the lowest empty state are means over any states that are degenerate with them. Those within 0.3 eV can differ, since a flatter band nearby can outweigh that state.", "The rest of the states lies in shells that aren't named, such as most elements' outer s, or in no orbital, as between the atoms.", "The remaining notes are on the crystal's structure and ground state.", "In a crystal of molecules, the gap in r²SCAN+rVV10 was typically 35 to 45% narrower than by G₀W₀ in our tests."], "caution": "Some of these results are doubtful; see the notes after them.", "values": {"filled_shells": {"C 2p": {"electrons_per_atom": 2.9, "centre_eV": -4.11, "lower_mark_eV": -8.3, "upper_mark_eV": -1.5}, "H 1s": {"electrons_per_atom": 0.7, "centre_eV": -4.95, "lower_mark_eV": -10.7, "upper_mark_eV": -1.9}, "O 2p": {"electrons_per_atom": 4.7, "centre_eV": -3.06, "lower_mark_eV": -7.5, "upper_mark_eV": -0.4}, "N 2p": {"electrons_per_atom": 3.9, "centre_eV": -6.75, "lower_mark_eV": -8.6, "upper_mark_eV": -3.2}}, "shares_within_0.3_eV_of_the_valence_band_top_percent": {"O 2p": 76, "C 2p": 17, "H 1s": 2, "N 2p": 1, "the rest": 4}, "shares_within_0.3_eV_of_the_conduction_band_bottom_percent": {"C 2p": 53, "O 2p": 34, "H 1s": 5, "the rest": 8}, "shares_of_the_highest_filled_state_percent": {"O 2p": 72, "C 2p": 20, "H 1s": 2, "N 2p": 1, "the rest": 5}, "shares_of_the_lowest_empty_state_percent": {"C 2p": 51, "O 2p": 32, "H 1s": 7, "the rest": 9}}, "structure": {"cell": {"a": 6.086, "b": 7.546, "c": 7.886, "alpha": 102.24, "beta": 90.25, "gamma": 106.8}, "sites": [["C", "1a", 0, 0, 0], ["C", "1a", -0.0004, 0.9337, 0.6673], ["C", "1a", 0.03, 0.8647, 0.8338], ["C", "1a", 0.0477, 0.2894, 0.7311], ["C", "1a", 0.1394, 0.1294, 0.6395], ["C", "1a", 0.2611, 0.8233, 0.8484], ["C", "1a", 0.3986, 0.183, 0.6773], ["C", "1a", 0.4515, 0.7963, 0.3253], ["C", "1a", 0.501, 0.6226, 0.3685], ["C", "1a", 0.6236, 0.5296, 0.2218], ["C", "1a", 0.6758, 0.3639, 0.2727], ["C", "1a", 0.8376, 0.6762, 0.8143], ["H", "1a", 0.0268, 0.8263, 0.5588], ["H", "1a", 0.0737, 0.3115, 0.8716], ["H", "1a", 0.1371, 0.421, 0.6931], ["H", "1a", 0.1438, 0.1302, 0.0323], ["H", "1a", 0.1709, 0.0099, 0.3777], ["H", "1a", 0.175, 0.2411, 0.413], ["H", "1a", 0.1665, 0.5345, 0.3752], ["H", "1a", 0.2594, 0.7456, 0.9509], ["H", "1a", 0.2914, 0.7363, 0.7261], ["H", "1a", 0.4059, 0.9522, 0.8825], ["H", "1a", 0.4411, 0.2144, 0.817], ["H", "1a", 0.4688, 0.0698, 0.6145], ["H", "1a", 0.483, 0.3105, 0.6301], ["H", "1a", 0.5149, 0.4841, 0.1006], ["H", "1a", 0.5728, 0.091, 0.2434], ["H", "1a", 0.617, 0.6711, 0.4865], ["H", "1a", 0.6684, 0.6999, 0.8205], ["H", "1a", 0.7857, 0.6335, 0.2079], ["H", "1a", 0.8184, 0.9289, 0.6524], ["H", "1a", 0.8413, 0.5796, 0.6904], ["H", "1a", 0.8586, 0.6065, 0.9187], ["H", "1a", 0.8398, 0.0365, 0.9901], ["H", "1a", 0.8644, 0.2572, 0.697], ["H", "1a", 0.9276, 0.0676, 0.4079], ["H", "1a", 0.991, 0.9293, 0.1081], ["O", "1a", 0.2456, 0.7907, 0.3068], ["O", "1a", 0.2967, 0.4906, 0.4], ["O", "1a", 0.5356, 0.1971, 0.1954], ["O", "1a", 0.6249, 0.9335, 0.3133], ["O", "1a", 0.8307, 0.3849, 0.3815], ["N", "1a", 0.1011, 0.1123, 0.4456]], "relaxed_in": "r²SCAN+rVV10", "starting_structure": "a measured one from the Crystallography Open Database"}, "ground_state": {"method": "r²SCAN+rVV10", "program": "our DFT code", "energy_above_hull_meV_per_atom": 81, "magnetic_order": "none"}, "notes_on_the_results": {"notes": ["What a shell has below the lowest energy that is counted, as in the 2s bands of N, O and F, is left out, so its count can be short. That limit may run through a band here, so the marks and centres of H 1s may depend on it."]}, "run_times": {"this_property": ["Our DFT code, r²SCAN+rVV10 single point with density of states (43 atoms, 80 k-points, 640-point k-mesh for the density of states): 2.2 min on 16 vCPUs (AMD EPYC)."]}}